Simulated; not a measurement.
{"formula": "SrCoNbO5", "space_group": "C2/c", "property": "effective masses", "method": {"name": "r²SCAN+U without spin–orbit coupling or phonons, as the bare bands' conductivity masses, averaged over each edge's carriers at 300 K", "program": "The DFT code and BoltzTraP2 26.3.1"}, "notes": ["A carrier's mass is the harmonic mean over directions.", "The distance to the next band is the least at one k-point, among the states within 0.1 eV of the edge.", "The moments are held in their order, which a real crystal may have lost at 300 K. Another order, even of nearly the same energy, can halve or double a heavy mass.", "Values are capped at 50 mₑ. A heavier mass is only rough, and the interpolation's noise can make it far too light.", "These masses can depend strongly on the U, and with the same U two codes differed by a quarter in one of our tests. Real carriers in such a crystal may hop as small polarons, which are left out.", "The remaining notes are on the crystal's structure and ground state.", "In our tests on oxides, the gap in r²SCAN with a U missed measured ones by 0.5 eV on average, and was about as often too wide as too narrow.", "r²SCAN+U can choose the wrong magnetic order, or give one to a crystal that really has none."], "caution": "Some of these results are doubtful; see the notes after them.", "structure": {"cell": {"a": 6.716, "b": 9.373, "c": 7.457, "beta": 112.06}, "sites": [["Sr", "4e", 0, 0.3293, 0.25], ["Co", "4e", 0, 0.6809, 0.25], ["Nb", "4a", 0, 0, 0], ["O", "4e", 0, 0.0634, 0.25], ["O", "8f", 0.0901, 0.1979, 0.5976], ["O", "8f", 0.1915, 0.4457, 0.9189]], "relaxed_in": "r²SCAN+U (U = 2.3 eV on Co)", "starting_structure": "a calculated one from the Alexandria database"}, "values": {"electron_mass_mₑ": 12, "electron_masses_by_direction_mₑ": {"at 18° from a": 7.2, "at 18° from the normal to the ab plane": 9.9, "along b": "over 50"}, "electron_density_of_states_mass_mₑ": 8.3, "effective_density_of_conduction_states_at_300_K_per_cm3": 6e+20, "distance_to_the_next_conduction_band_of_its_spin_eV": 0.0, "hole_mass_mₑ": 5.9, "hole_masses_by_direction_mₑ": {"at 3° from the normal to the bc plane": 2.7, "along b": 13, "at 3° from c": 14}, "hole_density_of_states_mass_mₑ": 10, "effective_density_of_valence_states_at_300_K_per_cm3": 7.9e+20, "distance_to_the_next_valence_band_of_its_spin_eV": 0.0}, "ground_state": {"method": "r²SCAN+U", "program": "dft", "energy_above_hull_meV_per_atom": 82, "magnetic_order": "antiferromagnetic"}, "notes_on_the_results": {"notes": ["Electrons: 7.22 mₑ at 18° from a, 9.94 at 18° from the normal to the ab plane and 52 along b, with a harmonic mean of 11.6. Their density-of-states mass, with all bands and valleys, is 8.32 mₑ. At the edge's own wavevector, the next band of its spin lies 0.12 eV higher. Among the states within 0.1 eV of the edge, that vertical distance falls to zero.", "The gap of these bands, 1.53 eV, is well under HSE06's, 2.82, but HSE06 can overstate the gaps of such compounds, so either may be the nearer.", "The magnetic cell is twice as large as the crystal's primitive cell. That folds the bands, so the next band can be the same one, brought from another wavevector."], "on_the_method": {"known_error": "We have no test on magnets or on bands as narrow as its electrons' and holes', whose masses depend strongly on the functional and the U, and whose real carriers often hop as small polarons."}}, "run_times": {"this_property": ["r²SCAN+U single point with band energies, 6 runs (32 atoms, 96 k-points, spin-polarised): from 42 s (bands at 1 k-point) to 3.1 min (bands at 320 k-points) on 16 vCPUs (AMD EPYC), summing to 11 min.", "BoltzTraP2, band interpolation and Boltzmann transport (32 atoms, 14 bands, 563 irreducible k-points): 6 s on 4 vCPUs (AMD EPYC).", "Together these used 3.0 vCPU-hours."]}}